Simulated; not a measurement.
{"formula": "Sr(OH)Br", "space_group": "C2/m", "property": "Bader charges", "method": {"name": "r²SCAN, with Bader's analysis of the density", "program": "our DFT code", "known_error": "In our tests on over 100 crystals, our DFT code's and VASP's mean charges of an element differed by 0.01 e in the median, and by about 0.3 e at most, in perchlorates, where our DFT code's match a calculation with all the electrons."}, "notes": ["A Bader charge is not an oxidation state: in a salt it's usually smaller, and in an alloy it also counts how the atoms share the space.", "Our own script averages the atoms' charges, and gives any maximum of the density on a bond between two like atoms of a non-metal or metalloid to those atoms.", "The remaining notes are on the crystal's structure and ground state.", "The gap in r²SCAN is typically 20 to 30% too narrow, by our tests."], "values": {"mean_charges_e": {"Sr": 1.63, "O": -1.36, "H": 0.55, "Br": -0.82}, "mean_basin_volumes_Å3": {"Sr": 18.7, "O": 18.7, "H": 3.2, "Br": 41.7}}, "structure": {"cell": {"a": 11.072, "b": 4.3, "c": 7.292, "beta": 106.85}, "sites": [["Sr", "4i", 0.1999, 0, 0.2733], ["O", "4i", 0.3503, 0, 0.5986], ["H", "4i", 0.4402, 0, 0.618], ["Br", "4i", 0.1072, 0, 0.8191]], "relaxed_in": "r²SCAN", "starting_structure": "a calculated one from the Materials Project"}, "ground_state": {"method": "r²SCAN", "program": "our DFT code", "energy_above_hull_meV_per_atom": 0, "magnetic_order": "none"}, "run_times": {"this_property": ["Our DFT code, r²SCAN single point with Bader charges (8 atoms, 240 k-points): 23 s on 4 vCPUs (AMD EPYC)."]}}